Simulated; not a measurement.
{"molecule": "OsF", "what": "The cross section and rate for the ionisation of osmium monofluoride by electrons, with its polarisability, in the gas", "formula": "FOs", "about": "Each species is calculated as one molecule in vacuum, in its lowest form found. Molecules are chosen to fill series, and some have never been made.", "series": ["The ions of MF, in the gas", "The ions of OsX, in the gas", "The ions of OsOₙF, in the gas", "The ions of OsFₙ, in the gas"], "method": {"structure": "The lowest form found of the neutral, a quartet, from starts that the learned potential OrbMol-v2 proposed. It was relaxed in ωB97X-D3(BJ), in PySCF.", "cross_section": "The binary-encounter-Bethe (BEB) model of Kim and Rudd (Phys. Rev. A 50, 3954), a formula with no fitted constant, on the binding and kinetic energies of Hartree–Fock orbitals from PySCF 2.15.1. Those are in def2-TZVP. The level with the largest share (84%) of the orbital that ωB97X-D3(BJ)'s ion lacks is moved to ωB97M-V's vertical ionisation energy, as is any that lies above that, and the others keep Hartree–Fock's energies, which are often too deep. The rates depend strongly on those levels, so they're rougher than the peak. It's the total over all the ions that a collision gives, but leaves out excitation followed by autoionisation. Orbitals of like energies are listed together. Atoms beyond Ne have that basis uncontracted, and SBKJC core potentials, after Huo and Kim (Chem. Phys. Lett. 319, 576). Ionisation from those cores is left out.", "on_G₀W₀'s_levels": "The same sum, on ωB97X-D3(BJ)'s orbitals in that basis, with their binding energies from PySCF's G₀W₀ (density-fitted, by analytic continuation), and with no level moved. Each estimates a band of the photoelectron spectrum, without spin–orbit coupling, though beyond about 20 eV a real band often breaks up into satellites. Levels that DFT puts deeper than 40 eV only keep DFT's energies, and are marked so. A level's make-up is Löwdin's, in the free atoms' orbitals. Each spin has levels of its own, which only roughly stand for the ion's multiplets.", "dipole_and_polarisability": "ωB97M-V without its VV10 term, in PySCF, with all electrons in x2c-TZVPPall and diffuse functions. The polarisability is the electronic part alone, from the dipole in small static fields."}, "checks_against_measurements": ["On 1 measured peak cross section of a transition metal's compound, BEB on Hartree–Fock's levels is off by 0.30 Å² (2.0%), but that is too few to judge. BEB on G₀W₀'s levels is off by 9.7%.", "The rates, and the cross sections away from the peak, aren't checked.", "On 23 measured first photoelectron bands of transition metals' compounds (mostly closed shells), G₀W₀ is off by a mean of 0.25 eV (2.6%) and at most 0.7 eV, which passes the limit of 5% that was set beforehand. Their deeper levels aren't checked.", "On 16 measured polarisabilities (of hydrides, halides, three metallocenes and OsO4), ωB97M-V is off by a mean of 0.31 Å³ (3.6%), which passes the limit of 6% that was set beforehand, as do its trends. It had no case like this one, so this counts as unchecked."], "vertical_ionisation_energy_eV": {"ωB97M-V": 8.93, "PBE0-D3(BJ)": 8.83, "r²SCAN-D4": 8.99, "B2GP-PLYP-D3(BJ)": 8.91, "CCSD(T)": 8.91}, "Hartree–Fock_orbitals_[binding_eV,kinetic_eV,electrons]": [[7.3, 12.8, 1, "moved to the ionisation energy"], [10.0, 52.6, 1], [10.9, 45.5, 1], [12.4, 55.8, 1], [12.8, 69.0, 2], [13.3, 56.5, 1], [16.6, 79.0, 2], [18.1, 77.5, 3], [18.4, 77.6, 1], [41.6, 106.3, 2], [59.8, 57.2, 3], [66.5, 56.0, 3], [105.8, 43.2, 1], [110.5, 42.0, 1], [714.6, 1013.4, 2]], "BEB_cross_section_Å²": {"10 eV": 0.151, "12 eV": 0.569, "15 eV": 1.38, "20 eV": 2.68, "30 eV": 4.52, "50 eV": 5.93, "70 eV": 6.28, "100 eV": 6.23, "200 eV": 5.2, "500 eV": 3.22, "1000 eV": 2.0}, "its_peak": {"eV": 80, "Å²": 6.31}, "BEB_rate_coefficient_for_Maxwellian_electrons_m³_per_s": {"kT = 2 eV": {"value": 2.8e-16, "with_the_methods'_highest_and_lowest_ionisation_energies": [2.7e-16, 2.9e-16]}, "kT = 3 eV": {"value": 1.9e-15, "with_the_methods'_highest_and_lowest_ionisation_energies": [1.8e-15, 1.9e-15]}, "kT = 5 eV": {"value": 1e-14, "with_the_methods'_highest_and_lowest_ionisation_energies": [1e-14, 1.1e-14]}, "kT = 10 eV": {"value": 4.8e-14, "with_the_methods'_highest_and_lowest_ionisation_energies": [4.7e-14, 4.8e-14]}}, "on_G₀W₀'s_levels": {"G₀W₀_levels_[binding_eV,kinetic_eV,electrons,make-up]": [[8.1, 24.9, 1, "69% Os 6s, 29% Os 5d"], [8.4, 52.1, 1, "100% Os 5d"], [9.5, 34.2, 1, "54% Os 6s, 42% Os 5d"], [9.9, 53.8, 1, "100% Os 5d"], [10.5, 54.6, 1, "100% Os 5d"], [10.5, 66.3, 2, "80% Os 5d"], [14.8, 79.4, 2, "91% F 2p"], [15.7, 76.8, 2, "81% F 2p"], [16.1, 82.4, 1, "83% F 2p"], [16.5, 81.0, 1, "79% F 2p"], [36.0, 107.9, 2, "92% F 2s"], [54.8, 57.3, 2, "100% Os 5p", "DFT's"], [56.0, 56.8, 1, "98% Os 5p", "DFT's"], [57.3, 56.7, 2, "100% Os 5p", "DFT's"], [58.6, 56.4, 1, "99% Os 5p", "DFT's"], [97.2, 43.5, 2, "100% Os 5s", "DFT's"], [673.7, 1012.9, 2, "100% F 1s", "DFT's"]], "BEB_cross_section_Å²": {"10 eV": 0.413, "12 eV": 1.22, "15 eV": 2.38, "20 eV": 4.13, "30 eV": 6.25, "50 eV": 7.78, "70 eV": 8.1, "100 eV": 7.91, "200 eV": 6.45, "500 eV": 3.92, "1000 eV": 2.41}, "its_peak": {"eV": 74, "Å²": 8.11}, "BEB_rate_coefficient_for_Maxwellian_electrons_m³_per_s": {"kT = 2 eV": 5.8e-16, "kT = 3 eV": 3.4e-15, "kT = 5 eV": 1.7e-14, "kT = 10 eV": 6.9e-14}, "agreement": "Its first level, at 8.06 eV, is 6% below ωB97M-V's vertical ionisation energy without its spin–orbit shift. Its peak is 28% above that on Hartree–Fock's levels, and its rate at kT = 3 eV is 83% above theirs."}, "in_ωB97M-V": {"dipole_moment_D": 2.86, "mean_polarisability_Å³": 7.5}, "atoms_in_ωB97X-D3(BJ)_Å": "Os 0.000 0.000 0.000; F -1.013 -1.491 -0.273", "notes_on_the_results": {"doubts": ["The spin–orbit shift, which is only rough for a transition metal's ions, is 0.33 eV for the vertical ionisation energy."]}, "run_times": ["ωB97X-D3(BJ) relaxations of a neutral species, with its vibrations, and its single points in four functionals and with spin–orbit coupling, and its ions at that structure, its Hartree–Fock orbitals and its dipole in small fields, in PySCF (2 atoms): 354 s on 4 vCPUs (AMD EPYC).", "ωB97X-D3(BJ) single points of a neutral and its cation, with the neutral's Hartree–Fock orbitals and G0W0 levels, in PySCF (2 atoms): 18 s on 4 vCPUs (AMD EPYC)."]}